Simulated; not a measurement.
{"formula": "Sr2Co2P2N", "space_group": "C2/m", "property": "orbital make-up of the electronic states", "method": {"name": "r²SCAN, with Löwdin's projections of the states", "program": "our DFT code", "known_error": "In our tests on 61 crystals, our DFT code and VASP agreed within 0.05 eV on a centre and 1 point on a share nine times in ten, but another choice of orbitals often changes a share by 10 to 60% of itself, and typically moves a centre by 0.1 eV, or by 0.3 for an early metal's d and 0.7 for a metal's p."}, "notes": ["Our DFT code projects the states on free atoms' orbitals, made orthogonal by Löwdin's method, and our own script averages over energy, so counts and shares are approximate.", "A shell's centre is the mean energy of the middle 80% of its filled states, over all its element's atoms, and its marks are the means around their 10% and 90% points. Its count includes its share of the bonds, so a formally empty shell has one too.", "What a shell has below the lowest energy that is counted, as in the 2s bands of N, O and F, is left out, so its count can be short.", "Energies are from the Fermi level, and states are counted down to −12 eV. A shell may have gaps between its marks, so its centre is a mean and needn't be a level. Weight in a distant band can pull a mark far out, and the centre too.", "Densities of states are of both spins, and are converged to about 5%, except beside narrow peaks and in dips. Those at the Fermi level are averaged over about 0.1 eV, so beside a steep edge they take in its tail.", "The rest of the states lies in shells that aren't named, such as most elements' outer s, or in no orbital, as between the atoms. Most metals' empty p shells aren't projected on, so their neighbours' counts and shares take in part of that weight.", "The empty d shell of Sr is projected on for the shares, and not for the counts.", "The d shell of Sr is wide enough to take in part of the neighbours' states, so its weight at the Fermi level can be too high.", "The remaining notes are on the crystal's structure and ground state.", "r²SCAN can give a metal moments that are too large, or that the real one lacks, and can choose the wrong order.", "r²SCAN puts the magnetic metals Cr, Fe and Co too low in energy beside many of their compounds, so this crystal's energy above the hull may be too high."], "caution": "The crystal's structure or ground state is in some doubt; see the notes after the results.", "values": {"filled_shells": {"Co 3d": {"electrons_per_atom": 7.7, "centre_eV": -2.72, "lower_mark_eV": -5.1, "upper_mark_eV": -0.7}, "P 3p": {"electrons_per_atom": 4.2, "centre_eV": -3.58, "lower_mark_eV": -5.2, "upper_mark_eV": -0.9}, "N 2p": {"electrons_per_atom": 4.4, "centre_eV": -4.4, "lower_mark_eV": -6.1, "upper_mark_eV": -1.6}}, "states_at_the_fermi_level_per_eV_per_atom": 0.23, "mean_states_per_eV_per_atom_in_ranges_from_the_fermi_level": {"−1.5 to 0 eV": 0.58, "−0.3 to 0 eV": 0.37, "0 to 0.3 eV": 0.43, "0 to 1.5 eV": 0.6}, "shares_at_the_fermi_level_percent": {"Co 3d": 47, "P 3p": 25, "Sr 4d": 12, "N 2p": 9, "the rest": 7}, "states_at_the_fermi_level_per_eV_per_atom_of_its_element": {"Sr 4d": 0.098, "Co 3d": 0.39, "P 3p": 0.2, "N 2p": 0.15}}, "structure": {"cell": {"a": 10.977, "b": 3.802, "c": 6.958, "beta": 122.97}, "sites": [["Sr", "4i", 0.4439, 0, 0.6923], ["Co", "4i", 0.1816, 0, 0.0618], ["P", "4i", 0.1949, 0, 0.7535], ["N", "2a", 0, 0, 0]], "relaxed_in": "r²SCAN", "starting_structure": "a calculated one from the Alexandria database"}, "ground_state": {"method": "r²SCAN", "program": "our DFT code", "energy_above_hull_meV_per_atom": 98, "magnetic_order": "antiferromagnetic"}, "notes_on_the_results": {"notes": ["Within 1.5 eV of the Fermi level the density of states, per eV and atom and averaged over about 0.1 eV, is highest (0.90) at +0.80 eV. It stays above half of that from +0.18 to +1.43 eV. Within 1.5 eV of the Fermi level it is lowest (0.23) at the Fermi level.", "The remaining notes are on the crystal's structure and ground state.", "Against the structure on which the magnetic orders were first compared, the lowest one's relaxation strains the crystal by up to 1.4%."]}, "run_times": {"this_property": ["Our DFT code, r²SCAN single point with density of states, 2 runs (14 atoms, 400 k-points, 2,268-point k-mesh for the density of states, spin-polarised): 3.2 to 3.7 min each on 16 vCPUs (AMD EPYC).", "Of these, the runs added for the analysis of the shells (methods run: r²SCAN) used 51 vCPU-minutes.", "Of these, the runs added for the analysis of the Fermi level (methods run: r²SCAN) used 60 vCPU-minutes.", "A calculation may also rest on runs that weren't added for it."]}}